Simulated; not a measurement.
{"formula": "Sc4Ni2Sn5", "space_group": "P2/m", "property": "Bader charges", "method": {"name": "r²SCAN, with Bader's analysis of the density", "program": "our DFT code", "known_error": "In our tests on over 100 crystals, our DFT code's and VASP's mean charges of an element differed by 0.01 e in the median, and by about 0.3 e at most, in perchlorates, where our DFT code's match a calculation with all the electrons."}, "notes": ["Sites are numbered by element in the order of the structure's list, and are given only where an element's atoms differ by 0.05 e or more.", "A Bader charge is not an oxidation state: in a salt it's usually smaller, and in an alloy it also counts how the atoms share the space.", "Our own script averages the atoms' charges, and gives any maximum of the density on a bond between two like atoms of a non-metal or metalloid to those atoms.", "Electrons between the atoms, as in an electride, count as an atom's unless the density has a maximum there.", "The values leave out spin–orbit coupling."], "values": {"mean_charges_e": {"Sc": 1.47, "Ni": -1.24, "Sn": -0.68}, "charges_of_unlike_sites_e": {"Sc1": 1.51, "Sc2": 1.44, "Sn1": -0.57, "Sn2": -0.7, "Sn3": -0.73}, "mean_basin_volumes_Å3": {"Sc": 11.8, "Ni": 18.8, "Sn": 28.3}}, "structure": {"cell": {"a": 7.402, "b": 3.374, "c": 9.067, "beta": 93.13}, "sites": [["Sc", "2m", 0.2974, 0, 0.5684], ["Sc", "2m", 0.2971, 0, 0.1504], ["Ni", "2n", 0.4208, 0.5, 0.3695], ["Sn", "1b", 0, 0.5, 0], ["Sn", "2n", 0.0491, 0.5, 0.3384], ["Sn", "2n", 0.3646, 0.5, 0.8579]], "relaxed_in": "r²SCAN", "starting_structure": "a calculated one from the Alexandria database"}, "ground_state": {"method": "r²SCAN", "program": "our DFT code", "energy_above_hull_meV_per_atom": 72, "magnetic_order": "none"}, "run_times": {"this_property": ["Our DFT code, r²SCAN single point with Bader charges (11 atoms, 400 k-points): 19 s on 16 vCPUs (AMD EPYC)."]}}